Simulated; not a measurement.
{"series": "cyclo[CCH2CH2CHCCHCH2CH]*, on the clean faces of conductors", "what_changes": "the face", "about": "These values are gathered from the members' own records, and the series may have further members that aren't given here. A pair of members is compared in the methods that have both. The methods disagree on it if two put it in opposite orders, each by more than any stated margin, and it's otherwise too close to tell if one is within that margin. Signs are counted likewise. A percentage is null where the mean size is within the margin. Agreement between methods doesn't show that they're right.", "quantities": [{"quantity": "the energy of 8 CH4(g) → cyclo[CCH2CH2CHCCHCH2CH]* + 11.5 H2(g), in eV", "methods_and_checks": ["Plane-wave PAW DFT. rev-vdW-DF2 made the structures and vibrations, from starts that learned potentials proposed, and r²SCAN+rVV10, optB88-vdW and RPBE are single points on those structures. optB88-vdW is close kin to rev-vdW-DF2, so their agreement shows little, and RPBE has no dispersion, so it binds large fragments too weakly. A star marks what is adsorbed. Each fragment is alone in its cell on a clean face, where a film that grows is crowded and rough. Energies are electronic, with no zero-point energy unless they say so. Against 9 binding energies of H, O and small molecules on Ru, Rh and Ir, derived from measurements, the mean absolute error was 0.33 eV (29% of the mean size) in rev-vdW-DF2, 0.49 (43%) in r²SCAN+rVV10, 0.33 (29%) in optB88-vdW and 0.29 (25%) in RPBE. In rev-vdW-DF2, all of them were too strong. RPBE's error is mostly that of NH₃ and two alkanes, which it binds too weakly or not at all. In rev-vdW-DF2, 7 differences between them of over 0.2 eV (0.61 on average) were 25% off, and 100% had the right sign. So rev-vdW-DF2 missed our pass mark (0.2 eV and 25%, with differences under 50% off and 85% right in sign). Trends between faces are barely tested. No measured case had a halogen, a precursor or a large ligand, or was on Mo or a compound."], "members": [{"member": "Ir(111)", "rev-vdW-DF2": 6.33, "r²SCAN+rVV10": 7.07, "optB88-vdW": 6.53, "RPBE": 9.54}, {"member": "Pt(111)", "rev-vdW-DF2": 6.8, "r²SCAN+rVV10": 7.43, "optB88-vdW": 6.96, "RPBE": 9.99}], "agreement": {"margin": 0.05, "all methods but RPBE": {"on_each_member's_sign": {"agree": 2, "disagree": 0}, "on_each_pair's_order": {"agree": 1, "disagree": 0}}, "all methods": {"on_each_member's_sign": {"agree": 2, "disagree": 0}, "on_each_pair's_order": {"agree": 1, "disagree": 0}}, "r²SCAN+rVV10 against rev-vdW-DF2": {"on_each_member's_sign": {"agree": 2, "disagree": 0}, "on_each_pair's_order": {"agree": 1, "disagree": 0}, "mean_difference": 0.685, "mean_absolute_difference_as_percent_of_the_mean_size": 10.4, "mean_absolute_difference_in_changes_between_members_as_percent_of_their_mean_size": 23.4}, "optB88-vdW against rev-vdW-DF2": {"on_each_member's_sign": {"agree": 2, "disagree": 0}, "on_each_pair's_order": {"agree": 1, "disagree": 0}, "mean_difference": 0.18, "mean_absolute_difference_as_percent_of_the_mean_size": 2.7, "mean_absolute_difference_in_changes_between_members_as_percent_of_their_mean_size": 8.5}, "RPBE against rev-vdW-DF2": {"on_each_member's_sign": {"agree": 2, "disagree": 0}, "on_each_pair's_order": {"agree": 1, "disagree": 0}, "mean_difference": 3.2, "mean_absolute_difference_as_percent_of_the_mean_size": 48.7, "mean_absolute_difference_in_changes_between_members_as_percent_of_their_mean_size": 4.3}}}]}